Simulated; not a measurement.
{"formula": "Ca2Ir2Ga", "space_group": "C2/c", "property": "orbital make-up of the electronic states", "method": {"name": "r²SCAN, with Löwdin's projections of the states", "program": "our DFT code", "known_error": "In our tests on 61 crystals, our DFT code and VASP agreed within 0.05 eV on a centre and 1 point on a share nine times in ten, but another choice of orbitals often changes a share by 10 to 60% of itself, and typically moves a centre by 0.1 eV, or by 0.3 for an early metal's d and 0.7 for a metal's p."}, "notes": ["Our DFT code projects the states on free atoms' orbitals, made orthogonal by Löwdin's method, and our own script averages over energy, so counts and shares are approximate.", "A shell's centre is the mean energy of the middle 80% of its filled states, over all its element's atoms, and its marks are the means around their 10% and 90% points. Its count includes its share of the bonds, so a formally empty shell has one too.", "Energies are from the Fermi level, and states are counted down to −12 eV, or −17 for Ga 4s and Ga 4p. A shell may have gaps between its marks, so its centre is a mean and needn't be a level. Weight in a distant band can pull a mark far out, and the centre too.", "Densities of states are of both spins, and are converged to about 5%, except beside narrow peaks and in dips. Those at the Fermi level are averaged over about 0.1 eV, so beside a steep edge they take in its tail.", "The rest of the states lies in shells that aren't named, such as most elements' outer s, or in no orbital, as between the atoms. Most metals' empty p shells aren't projected on, so their neighbours' counts and shares take in part of that weight.", "The empty d shell of Ca is projected on for the shares, and not for the counts.", "The d shell of Ca is wide enough to take in part of the neighbours' states, so its weight at the Fermi level can be too high.", "These states are calculated without spin–orbit coupling, which would split Ir 5d."], "values": {"filled_shells": {"Ir 5d": {"electrons_per_atom": 8.4, "centre_eV": -2.18, "lower_mark_eV": -3.7, "upper_mark_eV": -0.8}, "Ga 4s": {"electrons_per_atom": 1.4, "centre_eV": -6.51, "lower_mark_eV": -8.0, "upper_mark_eV": -1.7}, "Ga 4p": {"electrons_per_atom": 2.4, "centre_eV": -2.89, "lower_mark_eV": -4.8, "upper_mark_eV": -0.7}}, "states_at_the_fermi_level_per_eV_per_atom": 0.52, "mean_states_per_eV_per_atom_in_ranges_from_the_fermi_level": {"−1.5 to 0 eV": 0.81, "−0.3 to 0 eV": 0.76, "0 to 0.3 eV": 0.4, "0 to 1.5 eV": 0.39}, "shares_at_the_fermi_level_percent": {"Ir 5d": 52, "Ga 4p": 17, "Ca 3d": 12, "Ga 4s": 2, "the rest": 16}, "states_at_the_fermi_level_per_eV_per_atom_of_its_element": {"Ca 3d": 0.16, "Ir 5d": 0.68, "Ga 4s": 0.05, "Ga 4p": 0.45}}, "structure": {"cell": {"a": 9.893, "b": 5.685, "c": 7.564, "beta": 102.05}, "sites": [["Ca", "8f", 0.1463, 0.1398, 0.143], ["Ir", "8f", 0.1383, 0.3521, 0.51], ["Ga", "4e", 0, 0.5894, 0.25]], "relaxed_in": "r²SCAN", "starting_structure": "a calculated one from the Alexandria database"}, "ground_state": {"method": "r²SCAN", "program": "our DFT code", "energy_above_hull_meV_per_atom": 0, "magnetic_order": "none"}, "notes_on_the_results": {"notes": ["Within 1.5 eV of the Fermi level the density of states, per eV and atom and averaged over about 0.1 eV, is highest (1.96) at the lower end of that range. Within 1.5 eV of the Fermi level it is lowest (0.22) at +0.50 eV."]}, "run_times": {"this_property": ["Our DFT code, r²SCAN single point with density of states, 2 runs (10 atoms, 320 k-points, 1,764-point k-mesh for the density of states): 47 to 48 s each on 16 vCPUs (AMD EPYC).", "Of these, the runs added for the analysis of the shells (methods run: r²SCAN) used 13 vCPU-minutes.", "Of these, the runs added for the analysis of the Fermi level (methods run: r²SCAN) used 13 vCPU-minutes.", "A calculation may also rest on runs that weren't added for it."]}}